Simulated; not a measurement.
{"formula": "Sr7La", "space_group": "Fm-3m", "property": "magnetic moments under pressure", "method": {"name": "r²SCAN, from cells of slightly less and more volume with the shape and atoms relaxed, at 0 K", "program": "dft", "known_error": "In our tests of r²SCAN on three strongly magnetic metals, the net moment's fall with pressure was within 12% of the measured one in two of them, but three times too small in YFe₂, and in 29 crystals whose d ln m/d ln V was 1 or more, another meta-GGA found no magnetic order in half, and typically differed by a factor of two in the rest."}, "notes": ["The remaining notes are on the crystal's structure and ground state.", "r²SCAN can give a metal moments that are too large, or that the real one lacks, and can choose the wrong order."], "structure": {"cell": {"a": 12.045}, "sites": [["Sr", "4a", 0, 0, 0], ["Sr", "24d", 0, 0.25, 0.25], ["La", "4b", 0.5, 0.5, 0.5]], "relaxed_in": "r²SCAN", "starting_structure": "a calculated one from the Alexandria database"}, "values": {"log_moment_slope_with_log_volume": 0.61, "hydrostatic_bulk_modulus_GPa": 13.6}, "ground_state": {"method": "r²SCAN", "program": "dft", "energy_above_hull_meV_per_atom": 63, "magnetic_order": "ferromagnetic"}, "notes_on_the_results": {"notes": ["With 2% less and more volume (steps of 0.02 in ln V), and the shape and atoms relaxed, in the same magnetic order, the pressure changes by +0.28 and −0.27 GPa, which is a bulk modulus of 13.6 GPa.", "The integral of the spin density's size, which is 0.71 μB per atom, changes by −1.39% when squeezed and by +1.03% when stretched, so d ln m/d ln V is 0.61. The net moment changes by −0.014 and +0.001 μB per formula unit."]}, "run_times": {"this_property": ["r²SCAN relaxation in a fixed cell, 3 runs (8 atoms, 6×6×6 k-mesh, spin-polarised, 1 step): 10 to 17 s each on 16 vCPUs (Intel Xeon), summing to 38 s."]}}